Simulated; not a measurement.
{"formula": "KH2C10O8S4", "space_group": "P-1", "property": "electric field gradients and quadrupole couplings", "method": {"name": "r²SCAN", "program": "dft", "known_error": "In our tests on 74 crystals, 83 quadrupole couplings of various elements lay typically 10% from the measured ones, and within 25% four times in five, though small ones can be far off."}, "notes": ["The gradients are for atoms at rest. Vzz is the tensor's principal value of largest size. A coupling is the size of eQVzz/h, for the isotope's tabulated quadrupole moment Q (Stone, IAEA, INDC(NDS)-0833, 2021). A site's number counts its element's sites in the structure's order.", "Our tests had no ²H. Where water or a CH₃, NH₃ or NH₄ group turns, a measured coupling is an average, and can be far smaller."], "caution": "Some of these results are doubtful; see the notes after them.", "structure": {"cell": {"a": 5.267, "b": 5.859, "c": 11.259, "alpha": 88.12, "beta": 85.55, "gamma": 85.18}, "sites": [["K", "1a", 0, 0, 0], ["H", "2i", 0.2473, 0.4639, 0.8662], ["C", "2i", 0.0921, 0.5089, 0.4526], ["C", "2i", 0.3287, 0.2187, 0.7301], ["C", "2i", 0.3858, 0.4388, 0.2646], ["C", "2i", 0.4595, 0.6326, 0.3109], ["C", "2i", 0.5167, 0.6861, 0.846], ["O", "2i", 0.1851, 0.2794, 0.8225], ["O", "2i", 0.311, 0.6234, 0.9036], ["O", "2i", 0.3085, 0.0514, 0.6693], ["O", "2i", 0.3632, 0.1574, 0.1246], ["S", "2i", 0.1351, 0.3118, 0.3409], ["S", "2i", 0.2911, 0.7296, 0.4396]], "relaxed_in": "r²SCAN", "starting_structure": "a measured one from the Crystallography Open Database"}, "values": {"sites": {"K": {"Vzz_1e21_V_per_m2": 1.13, "asymmetry": 0.52, "Vzz_axis": "towards a neighbouring O", "isotope": "39K", "quadrupole_coupling_size_MHz": 1.64, "highest_NQR_line_MHz": 0.859}, "H": {"Vzz_1e21_V_per_m2": 0.55, "asymmetry": 0.85, "isotope": "2H", "quadrupole_coupling_size_MHz": 0.038, "highest_NQR_line_MHz": 0.036}, "C1": {"Vzz_1e21_V_per_m2": 1.16, "asymmetry": 0.9}, "C2": {"Vzz_1e21_V_per_m2": 2.94, "asymmetry": 0.44}, "C3": {"Vzz_1e21_V_per_m2": -2.07, "asymmetry": 0.03}, "C4": {"Vzz_1e21_V_per_m2": -2.3, "asymmetry": 0.09}, "C5": {"Vzz_1e21_V_per_m2": 3.07, "asymmetry": 0.51}, "O1": {"Vzz_1e21_V_per_m2": 10.8, "asymmetry": 0.68, "isotope": "17O", "quadrupole_coupling_size_MHz": 6.7, "highest_NQR_line_MHz": 1.87}, "O2": {"Vzz_1e21_V_per_m2": 11.3, "asymmetry": 0.3, "isotope": "17O", "quadrupole_coupling_size_MHz": 7.01, "highest_NQR_line_MHz": 2.07}, "O3": {"Vzz_1e21_V_per_m2": -14.0, "asymmetry": 0.2, "isotope": "17O", "quadrupole_coupling_size_MHz": 8.66, "highest_NQR_line_MHz": 2.58}, "O4": {"Vzz_1e21_V_per_m2": -14.2, "asymmetry": 0.19, "isotope": "17O", "quadrupole_coupling_size_MHz": 8.81, "highest_NQR_line_MHz": 2.62}, "S1": {"Vzz_1e21_V_per_m2": 17.7, "asymmetry": 0.57, "isotope": "33S", "quadrupole_coupling_size_MHz": 29.8, "highest_NQR_line_MHz": 15.7}, "S2": {"Vzz_1e21_V_per_m2": 17.8, "asymmetry": 0.56, "isotope": "33S", "quadrupole_coupling_size_MHz": 29.8, "highest_NQR_line_MHz": 15.7}}}, "ground_state": {"method": "r²SCAN", "program": "dft", "energy_above_hull_meV_per_atom": 212, "magnetic_order": "none"}, "notes_on_the_results": {"notes": ["At H, C1, C2, C3, C4, C5, O1, O2, O3, O4, S1 and S2, a coarser mesh of k-points may change the gradient by up to a quarter, or by 0.04 × 10²¹ V/m² where it is small.", "Where the asymmetry is near 1, Vzz's sign and axis say little.", "The remaining notes are on the crystal's structure and ground state.", "The ground state's Fermi level lies about 0.3 eV above a gap of about 1.5 eV, with 1 electron between them for every 25 atoms, and about 0.3 eV below a gap of about 1.1 eV, with 1 hole between them for every 25 atoms."]}, "run_times": {"this_property": ["r²SCAN single point with electric field gradients, 2 runs (25 atoms): 17 s (160 k-points) and 23 s (320 k-points) on 16 vCPUs (AMD EPYC)."]}}